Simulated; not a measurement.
{"material": "amorphous Ti₀.₇Ca₀.₃O₁.₇ on Si₃Ge", "family": "amorphous insulators on silicon, germanium and other cubic channels", "design": {"channel": "Si3Ge", "host": "Ti", "guest": "Ca", "share": 0.3, "nitrogen": 0}, "what": "one periodic stack of amorphous Ti₀.₇Ca₀.₃O₁.₇ and Si₃Ge(001), with two interfaces", "formula": "Ca13Ti31Ge24O91Si64", "method": "A stack is periodic, with two abrupt interfaces on Si₃Ge(001), and has no native oxide, interlayer, hydrogen or fixed charge. The insulator has just enough extra anions to take the electrons of the faces' cut bonds. The channel is an unstrained, ordered cell of eight atoms, and not a random alloy. The insulator was melted and quenched between the faces by the learned potential PET-MAD, with every mass set to 25 u, under restraints that keep the channel whole, its back bonds free of anions, the anions apart and the film unpolarised. Then r²SCAN relaxed it for up to about eight steps at one k-point, with the channel's inner planes held, and lined up the two sides by the potentials at their atoms. The insulator's edges are medians over 6 cells of the glass alone, which PET-MAD quenched and r²SCAN relaxed. They are from PBE0 with 1/ε∞ of exact exchange, in one snapshot of PET-MAD's zero-point and 300 K vibrations. The channel's edges are HSE06's at r²SCAN's lattice, with the valence edge raised as spin–orbit coupling raises r²SCAN's. The code is our DFT code, but for the channel's lattice and spin–orbit shift and the glass's ε∞, which are VASP's.", "check_against_measurements": {"summary": "This method failed its check, against internal photoemission from one group on 12 channels and photoemission from seven groups on silicon. Between channels, a change in the insulator's conduction edge over the channel's valence edge was 0.68 eV off (root mean square), where 0.5 was allowed and predicting no change gives 0.70. A change of insulator was 0.69 eV off for electrons, against 0.64, and 0.87 for holes, against 0.92. Without silica, both were about twice as far off as predicting no change. Against internal photoemission, the conduction edges of insulators other than silica lay 0.5 eV too low on silicon, on average, and 0.5 eV too high on germanium. Barriers for holes were 0.7 eV too high on average, and Al₂O₃'s and HfO₂'s on silicon 0.9 to 2.3 eV too high. Nine of the alloy channels weren't compared, SiGe among them. The channel's gap, which the barrier for electrons subtracts, is unchecked, as are the density, the permittivity and the bonds.", "properties": {}}, "caveats": ["The potential feels no long-range field, and it sets where the ions near the interface end up, and so the interface's dipole. Melting eight pairs again in r²SCAN moved their mean barriers by up to 0.7 eV, and the standard errors leave that out.", "A stack has a gap if r²SCAN gives it over 0.3 eV at its one k-point. The others are averaged in, and the mean is unsound if they are the majority.", "By our own rule, a cell is partly crystallised if its cations' strongest Bragg peak is over half a perfect crystal's. Glassy ones have 0.15 to 0.4 of it, and some lie between.", "The hybrid's gaps of these glasses can miss those of real films by about 2 eV either way. Silica's is 9.9 eV against a measured 8.9 (Afanas'ev and Stesmans, 2000)."], "against_photoemission": "This very pair wasn't compared. In the check's TiO₂ on Si, the barrier for holes is 1.13 eV above one group's measured value. This design may miss by another amount.", "this_stack": {"electron_barrier_ev": 1.488, "hole_barrier_ev": 2.699, "r2scan_gap_at_one_k_point_ev": 0.389}, "mean_of_all_stacks": {"electron_barrier_ev": 1.0, "hole_barrier_ev": 3.19, "percent_with_a_gap": 80.0}, "partly_crystallised": false, "strongest_bragg_peak_of_the_cations": 0.326, "mean_atom_of_the_channel_faces": {"bonds_to_insulator_anions": 1.875, "bonds_to_insulator_cations": 0.0, "bonds_along_the_face": 0.125, "share_with_under_four_bonds": 0.0}, "largest_force_left_ev_angstrom": 0.172, "quench_ps": 13.8, "structure_from_learned_potential": {"lattice_angstrom": [[10.99, 0.0, 0.0], [0.0, 10.99, 0.0], [0.0, 0.0, 32.22]], "sites_fractional": [["Si", 0.0108, 0.0434, 0.4298], ["Si", 0.2328, 0.237, 0.4263], ["Si", 0.9814, 0.4914, 0.4292], ["Si", 0.2792, 0.7842, 0.4305], ["Si", 0.4729, 0.005, 0.4233], ["Si", 0.7864, 0.2715, 0.4231], ["Si", 0.5475, 0.5537, 0.4281], ["Si", 0.7127, 0.7159, 0.4279], ["Ge", 0.1259, 0.3856, 0.3858], ["Si", 0.3703, 0.1377, 0.3798], ["Ge", 0.1161, 0.877, 0.3903], ["Si", 0.3858, 0.6403, 0.3865], ["Ge", 0.6254, 0.3816, 0.3873], ["Si", 0.8839, 0.1339, 0.3792], ["Ge", 0.6224, 0.879, 0.3875], ["Si", 0.8721, 0.6299, 0.3858], ["Si", 0.0085, 0.2585, 0.3395], ["Ge", 0.2446, 0.9989, 0.3419], ["Si", 0.9988, 0.7525, 0.3435], ["Ge", 0.2587, 0.508, 0.3434], ["Si", 0.5036, 0.2571, 0.3414], ["Ge", 0.7518, 0.0009, 0.342], ["Si", 0.5042, 0.7556, 0.3407], ["Ge", 0.7528, 0.5028, 0.3413], ["Si", 0.1236, 0.1264, 0.2985], ["Si", 0.3764, 0.3736, 0.2985], ["Si", 0.1236, 0.6264, 0.2985], ["Si", 0.3764, 0.8736, 0.2985], ["Si", 0.6236, 0.1264, 0.2985], ["Si", 0.8764, 0.3736, 0.2985], ["Si", 0.6236, 0.6264, 0.2985], ["Si", 0.8764, 0.8736, 0.2985], ["Si", 0.9986, 0.0014, 0.2568], ["Si", 0.2514, 0.2486, 0.2568], ["Si", 0.9986, 0.5014, 0.2568], ["Si", 0.2514, 0.7486, 0.2568], ["Si", 0.4986, 0.0014, 0.2568], ["Si", 0.7514, 0.2486, 0.2568], ["Si", 0.4986, 0.5014, 0.2568], ["Si", 0.7514, 0.7486, 0.2568], ["Ge", 0.1236, 0.3736, 0.2141], ["Si", 0.3764, 0.1264, 0.2141], ["Ge", 0.1236, 0.8736, 0.2141], ["Si", 0.3764, 0.6264, 0.2141], ["Ge", 0.6236, 0.3736, 0.2141], ["Si", 0.8764, 0.1264, 0.2141], ["Ge", 0.6236, 0.8736, 0.2141], ["Si", 0.8764, 0.6264, 0.2141], ["Si", 0.9986, 0.2486, 0.1705], ["Ge", 0.2514, 0.0014, 0.1705], ["Si", 0.9986, 0.7486, 0.1705], ["Ge", 0.2514, 0.5014, 0.1705], ["Si", 0.4986, 0.2486, 0.1705], ["Ge", 0.7514, 0.0014, 0.1705], ["Si", 0.4986, 0.7486, 0.1705], ["Ge", 0.7514, 0.5014, 0.1705], ["Si", 0.1236, 0.1264, 0.1279], ["Si", 0.3764, 0.3736, 0.1279], ["Si", 0.1236, 0.6264, 0.1279], ["Si", 0.3764, 0.8736, 0.1279], ["Si", 0.6236, 0.1264, 0.1279], ["Si", 0.8764, 0.3736, 0.1279], ["Si", 0.6236, 0.6264, 0.1279], ["Si", 0.8764, 0.8736, 0.1279], ["Si", 0.0017, 0.0011, 0.0857], ["Si", 0.2508, 0.2493, 0.0847], ["Si", 0.9988, 0.5007, 0.0872], ["Si", 0.2512, 0.7516, 0.0863], ["Si", 0.501, 0.9988, 0.0867], ["Si", 0.7502, 0.2505, 0.0859], ["Si", 0.4987, 0.5019, 0.0844], ["Si", 0.7517, 0.7468, 0.0857], ["Ge", 0.1223, 0.379, 0.0435], ["Si", 0.3804, 0.1236, 0.0439], ["Ge", 0.1261, 0.8755, 0.0425], ["Si", 0.3762, 0.6323, 0.0433], ["Ge", 0.6238, 0.3741, 0.0411], ["Si", 0.8794, 0.1281, 0.0446], ["Ge", 0.623, 0.8684, 0.0437], ["Si", 0.8828, 0.6281, 0.044], ["Si", 0.9751, 0.275, 0.0028], ["Ge", 0.2679, 0.9885, 0.9969], ["Si", 0.0202, 0.733, 0.0008], ["Ge", 0.2319, 0.5268, 1.0], ["Si", 0.5321, 0.2131, 0.0026], ["Ge", 0.7499, 0.0027, 0.001], ["Si", 0.4779, 0.7721, 0.9998], ["Ge", 0.7722, 0.4911, 0.998], ["Ti", 0.8933, 0.8787, 0.9157], ["Ti", 0.2235, 0.1917, 0.5217], ["O", 0.768, 0.7226, 0.7983], ["O", 0.5181, 0.7151, 0.6559], ["O", 0.594, 0.1169, 0.5364], ["Ti", 0.5246, 0.3645, 0.7324], ["Ti", 0.2017, 0.3506, 0.7653], ["Ti", 0.4173, 0.59, 0.6726], ["O", 0.0586, 0.7261, 0.7488], ["Ca", 0.23, 0.9002, 0.8822], ["Ca", 0.4284, 0.2146, 0.8166], ["O", 0.1476, 0.5031, 0.7625], ["Ti", 0.985, 0.8542, 0.6655], ["Ca", 0.8517, 0.5407, 0.6574], ["O", 0.6909, 0.6012, 0.5329], ["O", 0.8716, 0.5491, 0.5867], ["O", 0.7155, 0.397, 0.6199], ["O", 0.9382, 0.0496, 0.4726], ["O", 0.0607, 0.5027, 0.6818], ["O", 0.8842, 0.7214, 0.8912], ["O", 0.8268, 0.1622, 0.7422], ["Ti", 0.885, 0.1783, 0.5129], ["Ti", 0.1225, 0.8461, 0.7822], ["Ti", 0.2076, 0.7028, 0.6189], ["Ca", 0.9892, 0.1146, 0.6009], ["O", 0.0483, 0.1899, 0.5319], ["O", 0.2866, 0.4684, 0.9553], ["O", 0.7884, 0.966, 0.9491], ["Ti", 0.7426, 0.6367, 0.8981], ["O", 0.6427, 0.7664, 0.8777], ["Ti", 0.6484, 0.0992, 0.7542], ["O", 0.3219, 0.821, 0.612], ["Ti", 0.1408, 0.6136, 0.717], ["O", 0.4823, 0.4377, 0.6783], ["O", 0.8817, 0.3809, 0.4337], ["O", 0.5184, 0.7113, 0.5644], ["O", 0.0116, 0.2867, 0.7887], ["O", 0.3817, 0.7786, 0.8898], ["Ca", 0.911, 0.754, 0.5791], ["O", 0.7968, 0.2565, 0.8281], ["Ti", 0.068, 0.2805, 0.8459], ["O", 0.1132, 0.686, 0.5759], ["O", 0.6064, 0.0969, 0.8509], ["O", 0.878, 0.3703, 0.9812], ["O", 0.0457, 0.0199, 0.6939], ["Ti", 0.7206, 0.5854, 0.7633], ["Ca", 0.2394, 0.0664, 0.712], ["O", 0.2761, 0.2778, 0.4723], ["O", 0.5422, 0.8435, 0.8057], ["Ti", 0.4703, 0.0043, 0.5173], ["O", 0.814, 0.3336, 0.5332], ["Ca", 0.1753, 0.591, 0.5159], ["O", 0.6129, 0.2321, 0.6926], ["O", 0.2964, 0.2622, 0.5613], ["O", 0.0224, 0.4223, 0.8641], ["Ca", 0.9658, 0.6114, 0.8317], ["O", 0.5509, 0.7309, 0.9585], ["O", 0.3364, 0.0102, 0.8345], ["Ti", 0.8475, 0.2988, 0.7786], ["O", 0.2724, 0.8981, 0.7599], ["O", 0.6252, 0.9995, 0.7107], ["O", 0.2222, 0.0447, 0.948], ["O", 0.245, 0.7242, 0.4726], ["O", 0.7316, 0.9958, 0.7896], ["Ti", 0.0463, 0.331, 0.6789], ["O", 0.1767, 0.1964, 0.8856], ["O", 0.455, 0.2558, 0.8814], ["O", 0.3115, 0.57, 0.6301], ["O", 0.5163, 0.5071, 0.4751], ["Ti", 0.6573, 0.7724, 0.5242], ["O", 0.3911, 0.0814, 0.6691], ["O", 0.0346, 0.9562, 0.9045], ["O", 0.7941, 0.1234, 0.6288], ["Ca", 0.8426, 0.3642, 0.9024], ["Ti", 0.0734, 0.1169, 0.9182], ["O", 0.0061, 0.9161, 0.6158], ["O", 0.3053, 0.6276, 0.7127], ["O", 0.4814, 0.245, 0.9576], ["Ti", 0.7359, 0.2616, 0.6511], ["O", 0.7471, 0.5361, 0.9457], ["Ti", 0.9316, 0.0228, 0.7352], ["O", 0.6074, 0.9385, 0.6333], ["Ca", 0.4338, 0.3371, 0.6054], ["Ca", 0.6934, 0.8146, 0.6842], ["O", 0.1491, 0.2593, 0.7199], ["Ti", 0.6981, 0.8543, 0.8231], ["Ti", 0.4081, 0.9402, 0.7931], ["O", 0.7206, 0.196, 0.9078], ["O", 0.5787, 0.1733, 0.6157], ["Ti", 0.4847, 0.8193, 0.6063], ["O", 0.5337, 0.8592, 0.4987], ["O", 0.118, 0.636, 0.9831], ["O", 0.8755, 0.3273, 0.6786], ["O", 0.4745, 0.0715, 0.7674], ["O", 0.1318, 0.1297, 0.4343], ["O", 0.6388, 0.1179, 0.9913], ["O", 0.0905, 0.2663, 0.6339], ["Ti", 0.5007, 0.5505, 0.5337], ["O", 0.3729, 0.3344, 0.7529], ["O", 0.7316, 0.8679, 0.5605], ["Ti", 0.5457, 0.0782, 0.6645], ["O", 0.7507, 0.7608, 0.4738], ["O", 0.3502, 0.5281, 0.5439], ["O", 0.8244, 0.0876, 0.5521], ["O", 0.5651, 0.4108, 0.5553], ["O", 0.807, 0.9449, 0.865], ["O", 0.617, 0.2661, 0.7697], ["Ti", 0.7642, 0.1133, 0.8597], ["Ti", 0.7556, 0.4602, 0.564], ["O", 0.3756, 0.8692, 0.9828], ["O", 0.8341, 0.4661, 0.7719], ["O", 0.7421, 0.6285, 0.7125], ["O", 0.4946, 0.9581, 0.5724], ["O", 0.0247, 0.982, 0.7799], ["O", 0.3693, 0.9028, 0.434], ["O", 0.955, 0.18, 0.8794], ["O", 0.1189, 0.7415, 0.6678], ["O", 0.5729, 0.5052, 0.7572], ["O", 0.2251, 0.2973, 0.8177], ["O", 0.7556, 0.2093, 0.4669], ["O", 0.7743, 0.528, 0.8616], ["O", 0.8649, 0.8947, 0.7118], ["O", 0.0339, 0.5372, 0.4713], ["Ca", 0.5841, 0.2815, 0.4969], ["O", 0.5044, 0.9955, 0.9173], ["Ti", 0.6649, 0.0481, 0.583], ["O", 0.8673, 0.7487, 0.6479], ["Ti", 0.5119, 0.8299, 0.9112], ["Ti", 0.5525, 0.1541, 0.9076], ["O", 0.9489, 0.8017, 0.9649], ["O", 0.3085, 0.0479, 0.5168], ["Ca", 0.3097, 0.2983, 0.9264], ["O", 0.1197, 0.7829, 0.8318], ["O", 0.5081, 0.087, 0.463], ["O", 0.0374, 0.2104, 0.9633]]}, "structure_after_r2scan": {"lattice_angstrom": [[10.99, 0.0, 0.0], [0.0, 10.99, 0.0], [0.0, 0.0, 32.22]], "sites_fractional": [["Si", 0.0075, 0.0355, 0.4308], ["Si", 0.2325, 0.2258, 0.4282], ["Si", 0.9792, 0.4856, 0.4299], ["Si", 0.28, 0.7689, 0.4303], ["Si", 0.4694, 0.9906, 0.4202], ["Si", 0.786, 0.2646, 0.4267], ["Si", 0.5482, 0.5414, 0.4284], ["Si", 0.7102, 0.703, 0.427], ["Ge", 0.1271, 0.3789, 0.3871], ["Si", 0.3672, 0.1318, 0.3795], ["Ge", 0.1146, 0.87, 0.3907], ["Si", 0.3872, 0.6278, 0.386], ["Ge", 0.6255, 0.3723, 0.3873], ["Si", 0.8809, 0.1285, 0.3805], ["Ge", 0.6246, 0.8703, 0.3869], ["Si", 0.8712, 0.6241, 0.3855], ["Si", 0.0058, 0.2545, 0.3411], ["Ge", 0.2405, 0.9948, 0.3422], ["Si", 0.9964, 0.7488, 0.3434], ["Ge", 0.2558, 0.5037, 0.3432], ["Si", 0.5005, 0.2524, 0.3414], ["Ge", 0.75, 0.9985, 0.3421], ["Si", 0.5011, 0.7511, 0.3411], ["Ge", 0.751, 0.4983, 0.3415], ["Si", 0.1236, 0.1264, 0.2985], ["Si", 0.3764, 0.3736, 0.2985], ["Si", 0.1236, 0.6264, 0.2985], ["Si", 0.3764, 0.8736, 0.2985], ["Si", 0.6236, 0.1264, 0.2985], ["Si", 0.8764, 0.3736, 0.2985], ["Si", 0.6236, 0.6264, 0.2985], ["Si", 0.8764, 0.8736, 0.2985], ["Si", 0.9986, 0.0014, 0.2568], ["Si", 0.2514, 0.2486, 0.2568], ["Si", 0.9986, 0.5014, 0.2568], ["Si", 0.2514, 0.7486, 0.2568], ["Si", 0.4986, 0.0014, 0.2568], ["Si", 0.7514, 0.2486, 0.2568], ["Si", 0.4986, 0.5014, 0.2568], ["Si", 0.7514, 0.7486, 0.2568], ["Ge", 0.1236, 0.3736, 0.2141], ["Si", 0.3764, 0.1264, 0.2141], ["Ge", 0.1236, 0.8736, 0.2141], ["Si", 0.3764, 0.6264, 0.2141], ["Ge", 0.6236, 0.3736, 0.2141], ["Si", 0.8764, 0.1264, 0.2141], ["Ge", 0.6236, 0.8736, 0.2141], ["Si", 0.8764, 0.6264, 0.2141], ["Si", 0.9986, 0.2486, 0.1705], ["Ge", 0.2514, 0.0014, 0.1705], ["Si", 0.9986, 0.7486, 0.1705], ["Ge", 0.2514, 0.5014, 0.1705], ["Si", 0.4986, 0.2486, 0.1705], ["Ge", 0.7514, 0.0014, 0.1705], ["Si", 0.4986, 0.7486, 0.1705], ["Ge", 0.7514, 0.5014, 0.1705], ["Si", 0.1236, 0.1264, 0.1279], ["Si", 0.3764, 0.3736, 0.1279], ["Si", 0.1236, 0.6264, 0.1279], ["Si", 0.3764, 0.8736, 0.1279], ["Si", 0.6236, 0.1264, 0.1279], ["Si", 0.8764, 0.3736, 0.1279], ["Si", 0.6236, 0.6264, 0.1279], ["Si", 0.8764, 0.8736, 0.1279], ["Si", 0.0001, 0.0007, 0.086], ["Si", 0.2508, 0.2486, 0.0847], ["Si", 1.0, 0.4993, 0.087], ["Si", 0.2505, 0.7519, 0.087], ["Si", 0.4998, 0.9997, 0.0864], ["Si", 0.7461, 0.2517, 0.0859], ["Si", 0.4989, 0.5005, 0.085], ["Si", 0.7511, 0.7477, 0.0858], ["Ge", 0.1231, 0.376, 0.0426], ["Si", 0.3763, 0.1214, 0.0426], ["Ge", 0.1221, 0.8726, 0.043], ["Si", 0.3756, 0.6303, 0.0449], ["Ge", 0.6166, 0.371, 0.0396], ["Si", 0.8738, 0.1264, 0.0456], ["Ge", 0.6224, 0.8697, 0.0433], ["Si", 0.8802, 0.6259, 0.0443], ["Si", 0.9727, 0.2689, 0.0045], ["Ge", 0.2662, 0.9793, 0.9979], ["Si", 0.0184, 0.7287, 0.0015], ["Ge", 0.2342, 0.5268, 0.0014], ["Si", 0.5208, 0.2133, 0.9994], ["Ge", 0.7417, 0.0093, 0.0009], ["Si", 0.4781, 0.7673, 0.0015], ["Ge", 0.7718, 0.4841, 0.0006], ["Ti", 0.8898, 0.8753, 0.9166], ["Ti", 0.2277, 0.1623, 0.5223], ["O", 0.7574, 0.6994, 0.7988], ["O", 0.5323, 0.6842, 0.6526], ["O", 0.5868, 0.0866, 0.5317], ["Ti", 0.5248, 0.3363, 0.729], ["Ti", 0.2055, 0.3262, 0.766], ["Ti", 0.4255, 0.563, 0.6689], ["O", 0.0643, 0.7052, 0.7446], ["Ca", 0.2137, 0.8812, 0.8798], ["Ca", 0.4316, 0.1906, 0.8145], ["O", 0.1627, 0.4791, 0.757], ["Ti", 0.9987, 0.8348, 0.6585], ["Ca", 0.8704, 0.5272, 0.6551], ["O", 0.6956, 0.5739, 0.5321], ["O", 0.8792, 0.5348, 0.5842], ["O", 0.7515, 0.3672, 0.6215], ["O", 0.9345, 0.0351, 0.4736], ["O", 0.0786, 0.4929, 0.6776], ["O", 0.8745, 0.7131, 0.8934], ["O", 0.8273, 0.1404, 0.7417], ["Ti", 0.8886, 0.1584, 0.5166], ["Ti", 0.1118, 0.8336, 0.777], ["Ti", 0.2166, 0.6818, 0.6159], ["Ca", 0.0012, 0.0952, 0.6045], ["O", 0.0551, 0.1604, 0.5343], ["O", 0.2983, 0.4795, 0.9566], ["O", 0.7869, 0.9623, 0.9506], ["Ti", 0.7355, 0.6261, 0.9013], ["O", 0.631, 0.7515, 0.8787], ["Ti", 0.6497, 0.0753, 0.7533], ["O", 0.3304, 0.8027, 0.6123], ["Ti", 0.1564, 0.5975, 0.7144], ["O", 0.4797, 0.4058, 0.6742], ["O", 0.8813, 0.3744, 0.435], ["O", 0.5188, 0.681, 0.5627], ["O", 0.0246, 0.2725, 0.7902], ["O", 0.3702, 0.7688, 0.8929], ["Ca", 0.9214, 0.7349, 0.5728], ["O", 0.8004, 0.2271, 0.8224], ["Ti", 0.0782, 0.2784, 0.8493], ["O", 0.124, 0.663, 0.5726], ["O", 0.5915, 0.0738, 0.8499], ["O", 0.877, 0.3647, 0.9824], ["O", 0.0701, 0.999, 0.6831], ["Ti", 0.7242, 0.5626, 0.7614], ["Ca", 0.2604, 0.0479, 0.7075], ["O", 0.2823, 0.2584, 0.4744], ["O", 0.5304, 0.8175, 0.8061], ["Ti", 0.4655, 0.9693, 0.5124], ["O", 0.845, 0.3142, 0.5359], ["Ca", 0.1847, 0.5648, 0.5137], ["O", 0.6248, 0.2148, 0.6909], ["O", 0.3099, 0.2209, 0.5623], ["O", 0.0232, 0.4206, 0.8644], ["Ca", 0.9489, 0.6024, 0.8347], ["O", 0.5499, 0.7256, 0.9598], ["O", 0.3268, 0.9914, 0.8324], ["Ti", 0.8641, 0.2794, 0.7759], ["O", 0.2665, 0.8763, 0.7572], ["O", 0.634, 0.9761, 0.7082], ["O", 0.2108, 0.0197, 0.9482], ["O", 0.2512, 0.7079, 0.4728], ["O", 0.7174, 0.9768, 0.7923], ["Ti", 0.0595, 0.3237, 0.6817], ["O", 0.187, 0.2116, 0.8928], ["O", 0.4757, 0.2569, 0.8763], ["O", 0.3173, 0.5498, 0.6272], ["O", 0.5196, 0.4859, 0.4745], ["Ti", 0.658, 0.7415, 0.5219], ["O", 0.413, 0.0865, 0.6632], ["O", 0.0257, 0.9569, 0.902], ["O", 0.8457, 0.1107, 0.6518], ["Ca", 0.8447, 0.348, 0.9031], ["Ti", 0.0837, 0.1135, 0.9207], ["O", 0.0192, 0.892, 0.6082], ["O", 0.3219, 0.612, 0.7099], ["O", 0.4665, 0.2431, 0.9542], ["Ti", 0.7716, 0.2481, 0.6612], ["O", 0.7412, 0.5288, 0.9487], ["Ti", 0.9434, 0.0192, 0.72], ["O", 0.6123, 0.9111, 0.6301], ["Ca", 0.4556, 0.2864, 0.607], ["Ca", 0.7069, 0.7908, 0.6804], ["O", 0.1526, 0.2315, 0.7199], ["Ti", 0.6846, 0.8298, 0.8244], ["Ti", 0.3994, 0.9171, 0.7916], ["O", 0.7191, 0.1792, 0.9031], ["O", 0.6185, 0.139, 0.6122], ["Ti", 0.4915, 0.7902, 0.6047], ["O", 0.5303, 0.8246, 0.495], ["O", 0.1172, 0.632, 0.9846], ["O", 0.891, 0.333, 0.6931], ["O", 0.4682, 0.0411, 0.7635], ["O", 0.1271, 0.1232, 0.4363], ["O", 0.6317, 0.1225, 0.9862], ["O", 0.0804, 0.262, 0.6345], ["Ti", 0.508, 0.5183, 0.5343], ["O", 0.3727, 0.306, 0.7505], ["O", 0.7325, 0.8408, 0.5575], ["Ti", 0.568, 0.0582, 0.6612], ["O", 0.7538, 0.7413, 0.4731], ["O", 0.3567, 0.4925, 0.5415], ["O", 0.8233, 0.0716, 0.5579], ["O", 0.5773, 0.3791, 0.556], ["O", 0.7953, 0.9278, 0.865], ["O", 0.604, 0.2355, 0.7684], ["Ti", 0.7494, 0.0902, 0.8543], ["Ti", 0.7691, 0.4343, 0.5648], ["O", 0.3757, 0.8628, 0.9842], ["O", 0.837, 0.4491, 0.776], ["O", 0.7598, 0.6094, 0.7119], ["O", 0.4957, 0.9262, 0.5681], ["O", 0.0203, 0.9712, 0.7673], ["O", 0.3667, 0.8896, 0.4324], ["O", 0.9692, 0.1806, 0.8795], ["O", 0.131, 0.7239, 0.6645], ["O", 0.5803, 0.4775, 0.7511], ["O", 0.2373, 0.292, 0.8202], ["O", 0.7529, 0.2051, 0.4708], ["O", 0.7703, 0.5141, 0.8658], ["O", 0.8782, 0.8835, 0.703], ["O", 0.0297, 0.5336, 0.4721], ["Ca", 0.5607, 0.2533, 0.4932], ["O", 0.5001, 0.9875, 0.9177], ["Ti", 0.6587, 0.0106, 0.5754], ["O", 0.8776, 0.7301, 0.6425], ["Ti", 0.5027, 0.8216, 0.9128], ["Ti", 0.5513, 0.1472, 0.9073], ["O", 0.9538, 0.7983, 0.9642], ["O", 0.3039, 0.0156, 0.5137], ["Ca", 0.3326, 0.3456, 0.9123], ["O", 0.1019, 0.7775, 0.828], ["O", 0.5049, 0.0657, 0.4613], ["O", 0.0287, 0.196, 0.9654]]}, "definitions": "The barrier for holes is the channel's valence edge less the insulator's, and that for electrons is the insulator's conduction edge less the channel's. By our own rule, the glass's valence edge passes over one filled level for every 20 anions, which in oxides usually puts it 0.2 to 0.7 eV under the highest, and with nitrogen can put it further. Its conduction edge passes over up to as many empty levels that are spread over fewer than ten atoms.", "run_times": ["r²SCAN and HSE06 on the channel's crystal in our DFT code (8 atoms): 120 s on 16 vCPUs (Intel Xeon).", "melt, quench and vibrations of the glass with PET-MAD, 6 runs (108 atoms): 1,785 to 2,761 s each on 4 vCPUs (AMD EPYC).", "r²SCAN relaxation of the glass in our DFT code, 6 runs (108 atoms): 298 to 961 s each on 16 vCPUs (Intel Xeon).", "levels of the glass in our DFT code, once with HSE06 and twice with dielectric-dependent PBE0, 6 runs (108 atoms): 415 to 753 s each on 16 vCPUs (Intel Xeon).", "melt and quench of the insulator on the channel with PET-MAD, 10 runs (223 atoms): 451 to 1,627 s each on 16 vCPUs (AMD EPYC, Intel Xeon).", "r²SCAN relaxation of the stack in our DFT code, 10 runs (223 atoms): 188 to 380 s each on 16 vCPUs (AMD EPYC, Intel Xeon)."]}